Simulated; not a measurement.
{"formula": "K2CeMgS4", "space_group": "P2/m", "property": "Bader charges", "method": {"name": "r²SCAN+rVV10, with Bader's analysis of the density", "program": "our DFT code", "known_error": "In our tests on over 100 crystals, our DFT code's and VASP's mean charges of an element differed by 0.01 e in the median, and by about 0.3 e at most, in perchlorates, where our DFT code's match a calculation with all the electrons."}, "notes": ["Sites are numbered by element in the order of the structure's list, and are given only where an element's atoms differ by 0.05 e or more.", "A Bader charge is not an oxidation state: in a salt it's usually smaller, and in an alloy it also counts how the atoms share the space.", "Our own script averages the atoms' charges, and gives any maximum of the density on a bond between two like atoms of a non-metal or metalloid to those atoms.", "The remaining notes are on the crystal's structure and ground state.", "r²SCAN leaves the 4f electron of trivalent Ce at the Fermi level, which can make an insulator a metal. A partly filled 4f shell has several states in r²SCAN, and a calculation can end in one that is up to 0.1 eV per atom above the lowest.", "The gap in r²SCAN+rVV10 is typically 20 to 30% too narrow, by our tests."], "caution": "The crystal's structure or ground state is in some doubt; see the notes after the results.", "values": {"mean_charges_e": {"K": 0.8, "Ce": 1.97, "Mg": 1.71, "S": -1.32}, "charges_of_unlike_sites_e": {"S1": -1.28, "S2": -1.36}, "mean_basin_volumes_Å3": {"K": 20.6, "Ce": 18.3, "Mg": 6.2, "S": 33.0}}, "structure": {"cell": {"a": 6.745, "b": 4.045, "c": 7.61, "beta": 107.85}, "sites": [["K", "1a", 0, 0, 0], ["K", "1e", 0.5, 0.5, 0], ["Ce", "1f", 0, 0.5, 0.5], ["Mg", "1g", 0.5, 0, 0.5], ["S", "2m", 0.2396, 0, 0.7036], ["S", "2n", 0.2703, 0.5, 0.3043]], "relaxed_in": "r²SCAN+rVV10", "starting_structure": "a calculated one from the Alexandria database"}, "ground_state": {"method": "r²SCAN+rVV10", "program": "our DFT code", "energy_above_hull_meV_per_atom": 32, "magnetic_order": "none"}, "notes_on_the_results": {"notes": ["The remaining notes are on the crystal's structure and ground state.", "Its Ce comes out tetravalent, with no moment, which is doubtful in a compound without N, O, F or Cl: in our tests Ce was trivalent in all 30 such compounds that had a gap and a measured structure, though most of their formulas ask for that. So the real crystal, if it exists, may have moments on Ce, and then a narrower gap or none, whatever the method's usual error."]}, "run_times": {"this_property": ["Our DFT code, r²SCAN+rVV10 single point with Bader charges (8 atoms, 200 k-points): 47 s on 4 vCPUs (Intel Xeon)."]}}